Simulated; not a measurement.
{"formula": "Pd12InBi3", "space_group": "P4/mmm", "property": "optical response and colour of a metal", "method": {"name": "r²SCAN", "program": "dft", "known_error": "In our tests on 21 metals, its reflectance near 633 nm missed the measured one by 4 percentage points in the median, but by 19 to 28 in copper, TiN and AuAl₂, and in an earlier test by 38 in VN."}, "notes": ["The spectrum is that of independent particles, without local fields or spin–orbit coupling. The free electrons' damping isn't calculated, but taken as 0.1 eV. The transitions between bands are smeared by 0.1 eV, and their lifetimes, which would smooth peaks and dips, are left out.", "A reflectance is a flat surface's at normal incidence, and the colour is that of its mirror reflection in daylight. They and ε are means over polarisations. The film is free-standing and has that mean ε, and the sunlight is AM1.5G. The sphere is far smaller than the wavelength, and a value for a range is a mean over photon energy.", "The lowest plasmon is taken as the first energy at which ε₁ rises through zero with an ε₂ under 2, or under 5 if that zero is sharp."], "values": {"unscreened_plasma_energy_of_free_electrons_eV": 3.09, "least_unscreened_plasma_energy_over_polarisations_eV": 2.39, "polarisation_of_plasmon_and_onset": "across c", "lowest_plasmon_eV": null, "interband_onset_eV": null, "reflectance_percent": {"450 nm": 65, "550 nm": 66, "633 nm": 66, "650 nm": 66}, "permittivity_at_633_nm": {"ε1": -6.6, "ε2": 37}, "interband_ε2": {"0.5 eV": 35, "0.75 eV": 32, "1 eV": 41, "1.25 eV": 39, "1.5 eV": 39, "2 eV": 35, "3 eV": 12, "5 eV": 6.8}, "plasmonic_quality_−ε1/ε2_at_633_nm": 0.18, "colour_CIELAB": {"L*": 85, "a*": 0, "b*": 1, "C*": 1}, "sunlight_absorbed_by_an_opaque_piece_percent": 37, "daylight_through_a_10_nm_film_percent": 14, "width_of_hyperbolic_range_eV": 0.0, "absorption_of_a_small_sphere_in_water_um2_per_um3": {"400 to 700 nm": 13, "700 to 1350 nm": 3.1}, "mean_interband_ε2_from_800_to_2500_nm": 37}, "structure": {"cell": {"a": 4.082, "c": 16.232}, "sites": [["Pd", "1a", 0, 0, 0], ["Pd", "1b", 0, 0, 0.5], ["Pd", "2g", 0, 0, 0.2497], ["Pd", "4i", 0, 0.5, 0.1204], ["Pd", "4i", 0, 0.5, 0.3736], ["In", "1c", 0.5, 0.5, 0], ["Bi", "1d", 0.5, 0.5, 0.5], ["Bi", "2h", 0.5, 0.5, 0.2434]], "relaxed_in": "r²SCAN", "starting_structure": "a calculated one from the Alexandria database"}, "ground_state": {"method": "r²SCAN", "program": "dft", "energy_above_hull_meV_per_atom": 11, "magnetic_order": "none"}, "notes_on_the_results": {"notes": ["The free electrons' plasma energy is 3.09 eV (3.4 across c and 2.4 along c). The plasmon is given for light polarised across c, where the crystal conducts best. That polarisation's ε₁ first rises through zero at 0.61 eV, but with an ε₂ of 35 that is too damped to count as a plasmon. That polarisation has no plasmon up to 24 eV.", "Up to 8 eV, the mean ε₂ of the transitions between bands has a local peak of 43 at 1.7 eV. For light polarised across c, the ε₂ of the transitions between bands is already over 1 at 0.3 eV, the lowest energy that is looked at, so no onset is given.", "The absorption of a small sphere of it in water has no strong, clear peak between 0.5 and 5 eV, but rises to 69 μm² per μm³ by 5 eV. The sphere's plasmon needs ε₁ near −3.5 and a small ε₂.", "From 7.40 eV to 7.55 eV, ε₁ is negative for one polarisation and positive for another, and that is the widest of several such stretches. But to count as hyperbolic it has to be larger in size than ε₂ in both, and no such range is 0.05 eV wide. Within that stretch it comes nearest at 7.45 eV, where ε is −0.07 + 3.3i across c and 0.06 + 3.2i along c."]}, "run_times": {"this_property": ["r²SCAN single point with independent-particle optics (16 atoms, 256 k-points, 128-point k-mesh for the optics, 283 bands, k·p interpolation between the k-points): 2.7 min on 4 vCPUs (AMD EPYC)."]}}